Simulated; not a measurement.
{"formula": "Zr4SnC2Te", "space_group": "P-6m2", "property": "Mössbauer parameters", "of": {"nucleus": "119Sn"}, "method": {"name": "r²SCAN", "program": "dft", "known_error": "In our tests its isomer shifts missed 27 measured ones by 0.12 mm/s on average, and its splittings were typically a quarter off, and too large for tin(II)."}, "notes": ["The parameters are for atoms at rest. Velocities are for the γ ray of 23.87 keV. The splitting has the sign of eQVzz, for the excited level's tabulated quadrupole moment Q of −132 mb (Stone, IAEA, INDC(NDS)-0833, 2021).", "The isomer shift is against CaSnO₃ or SnO₂, from the density at the nucleus by a straight line that is fitted to the measured shifts of 27 sites. How well it ranks similar crystals hasn't been tested.", "Spin–orbit coupling is left out, which can move the gradients at and beside Sn and Te. In our tests it moved some heavy elements' by next to nothing, and Bi's in Bi₂Se₃ by over half."], "values": {"sites": {"Sn": {"isomer_shift_mm_per_s": 2.1, "quadrupole_splitting_mm_per_s": 2.64, "Vzz_1e21_V_per_m2": -31.9, "asymmetry": 0, "Vzz_axis": "along c"}}}, "structure": {"cell": {"a": 3.472, "c": 13.943}, "sites": [["Zr", "2g", 0, 0, 0.3448], ["Zr", "2h", "1/3", "2/3", 0.1713], ["Sn", "1a", 0, 0, 0], ["C", "2i", "2/3", "1/3", 0.2573], ["Te", "1d", "1/3", "2/3", 0.5]], "relaxed_in": "r²SCAN", "starting_structure": "a calculated one from the Open Quantum Materials Database"}, "ground_state": {"method": "r²SCAN", "program": "dft", "energy_above_hull_meV_per_atom": 31, "magnetic_order": "none"}, "notes_on_the_results": {"notes": ["By Löwdin's projections, Sn's valence shell holds 1.48 s and 2.88 p electrons, of which the p orbital along the axis of Vzz holds 1.23 electrons, and the two across it 0.82 each on average. These counts move charge from anions to cations, so they compare only between sites with like neighbours, and to about 0.03 electron. In our tests such counts followed large changes of a gradient, but not always those of about 10%. In a few test crystals an s electron was worth about +3.6 mm/s of shift, and a p electron −0.4."]}, "run_times": {"this_property": ["r²SCAN single point with electric field gradients (8 atoms, 3,456 k-points): 13 s on 16 vCPUs (AMD EPYC).", "r²SCAN single point with electric field gradients (8 atoms, 1,620 k-points): 21 s on 4 vCPUs (AMD EPYC).", "r²SCAN single point (8 atoms, 784 k-points): 18 s on 4 vCPUs (AMD EPYC).", "Together these used 6.1 vCPU-minutes."]}}